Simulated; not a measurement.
{"formula": "MnRuIrSn", "space_group": "F-43m", "property": "magnetocrystalline anisotropy and orbital moments", "method": {"name": "r²SCAN with spin–orbit coupling, in the projected form, by second variation, summed by tetrahedra", "program": "dft", "known_error": "On 20 ferromagnetic metals in our tests, given their measured structures and orders, it had the measured easy direction for 16 and the anisotropy constant within a factor of two for 10, but another order can reverse its sign. r²SCAN has no unique form for spins that can tilt. On 60 random magnets with small cells, in the DFT code but with smearing, older PAW data and coarser k-meshes, the spin–orbit part in its multicollinear form, which we trust less, differed from the projected form's by a median of 21%, and had the other sign for 6. In the projected form, second variation came within 10% of self-consistent runs for 56 of the 58 of those that had both."}, "notes": ["In the calculated order, spins are opposed in half of the Mn–Mn pairs at 4.42 Å and in all at 6.25 Å. The real crystal's pattern can be another.", "With so heavy an element, second variation can be a third off a self-consistent result.", "The anisotropy is for 0 K, and includes the dipolar energy. We haven't tested the orbital moments against measurements.", "The remaining notes are on the crystal's structure and ground state.", "r²SCAN can give a metal moments that are too large, or that the real one lacks, and can choose the wrong order."], "caution": "The crystal's structure or ground state is in some doubt; see the notes after the results.", "structure": {"cell": {"a": 6.249}, "sites": [["Mn", "4a", 0, 0, 0], ["Ru", "4c", 0.25, 0.25, 0.25], ["Ir", "4d", 0.75, 0.75, 0.75], ["Sn", "4b", 0.5, 0.5, 0.5]], "relaxed_in": "r²SCAN", "starting_structure": "a calculated one from the Alexandria database"}, "values": {"anisotropy_constant_MJ_per_m3": 0.6, "anisotropy_energy_meV_per_magnetic_atom": 0.23, "easy_axis": "[1 −1 1]", "direction_is_clear_of_the_k_point_error": true, "orbital_moments_μB": {"spins along [1 −1 1]": {"Mn": 0.04, "Ru": -0.019, "Ir": -0.001}, "spins along [110]": {"Mn": 0.04, "Ru": -0.006, "Ir": 0.013}}}, "ground_state": {"method": "r²SCAN", "program": "dft", "energy_above_hull_meV_per_atom": 14, "magnetic_order": "antiferromagnetic"}, "notes_on_the_results": {"notes": ["Spin–orbit coupling is added to the collinear state by second variation. In r²SCAN the spin moments within atomic spheres are Mn ±3.92, Ru ±0.18, Ir ±0.13 μB.", "The easy axis is [1 −1 1]. Spins at right angles to it, along [110], cost 0.228 meV per magnetic atom more, so K = 0.60 MJ/m³, to within about 0.06 from the k-points and how they are summed. The order has less symmetry than the crystal, and this is for the domain whose spins are reversed by the shortest step along [101] and kept by that along [011].", "In meV per magnetic atom, the energy along [110] less that along [1 −1 1] is made of +0.332 from spin–orbit coupling in second variation with smearing, −0.008 from removing the smearing and −0.096 from the dipolar fields between the atoms (without a sample's shape). Half the change in each element's spin–orbit energy is Mn +0.020, Ru −0.007, Ir +0.346, Sn +0.010. That splits what two elements cause together equally between them, and would add up to the first part if second order were exact.", "Orbital moments are means over a site's atoms, projected on orthogonalised (Löwdin) atomic orbitals, in second variation, and positive where parallel to the atom's spin.", "The dipolar part is summed over the spin density of the run without spin–orbit coupling. It leaves out each atom's field on itself, taking an atom to be all the points that lie nearest to it.", "In its projected form, r²SCAN sees the spin density only along the direction that is being tested, so a tilt of the spins away from that direction has no exchange field.", "The finest k-mesh has 10,584 points. The directions' energies are summed on it by tetrahedra, which have no smearing but converge more slowly with the k-mesh. The density, the spin and orbital moments and the elements' shares have a Gaussian smearing of 0.1 eV. The PAW data and the cutoff, of 627 eV, are the defaults of the DFT code.", "The remaining notes are on the crystal's structure and ground state.", "In its magnetic order, a distortion shifts atoms by up to 0.01 Å, which is averaged out in the structure that is given."]}, "run_times": {"this_property": ["r²SCAN single point (8 atoms, 392 k-points, spin-polarised): 41 s on 4 vCPUs (Intel Xeon).", "NumPy and SciPy, dipolar sum over the spin density: 6 s on 4 vCPUs (Intel Xeon).", "r²SCAN single point with force-theorem magnetic anisotropy, continued from the converged state, 3 runs (8 atoms, 392 k-points, spin-polarised): from 4.0 min to 26 min (10,584-point k-mesh for the non-self-consistent bands) on 4 vCPUs (Intel Xeon), summing to 40 min.", "Together these used 2.7 vCPU-hours."]}}